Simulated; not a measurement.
{"material": "amorphous Sn₄₀Zn₃₆In₂₄ oxide", "nominal_atomic_percent": {"In": 9.52, "O": 60.32, "Sn": 15.87, "Zn": 14.29}, "how_its_cells_were_made": "The learned potential PET-MAD-S 1.6 cooled 6 melts of about 101 atoms (starting temperature 3500 to 4000 K) at 77 to 87 K/ps, with its pressure corrected to DFT's, to 45% of their starting temperature, and then to 300 K in a few ps. VASP, in r²SCAN+rVV10 without spin, then relaxed each glass's atoms and volume at 0 K. Springs kept the hot anions from pairing. So fast a quench leaves more disorder than a real glass has, and the composition may really crystallise or unmix.", "cell": "Number 4 of 6. One cell's values scatter about the glass's.", "atoms_in_the_cell": {"In": 8, "O": 59, "Sn": 16, "Zn": 15}, "structure": {"method": "A learned potential's quench, last relaxed in r²SCAN+rVV10 by our DFT code.", "cubic_cell_side_angstrom": 10.72, "positions_angstrom": {"In": [[9.61, 2.84, 4.42], [8.28, 5.12, 6.11], [7.7, 3.88, 2.48], [7.68, 1.34, 0.6], [4.47, 9.53, 6.21], [3.21, 6.55, 6.8], [0.54, 4.4, 6.8], [7.84, 2.57, 8.15]], "O": [[3.15, 9.79, 4.51], [3.33, 8.49, 7.7], [2.65, 5.99, 3.06], [7.81, 0.78, 6.85], [4.45, 7.48, 5.27], [10.57, 6.92, 2.76], [3.82, 0.64, 1.3], [6.08, 5.33, 2.93], [9.15, 8.78, 6.4], [6.54, 10.7, 1.92], [9.79, 7.87, 0.01], [10.28, 0.51, 8.34], [4.52, 9.36, 10.19], [9.4, 3.4, 6.66], [7.57, 2.22, 4.11], [8.03, 5.29, 0.95], [1.52, 1.46, 2.9], [2.91, 0.5, 8.95], [4.94, 8.21, 2.64], [3.21, 3.47, 2.51], [0.82, 1.52, 0.23], [1.57, 3.95, 0.4], [1.29, 2.95, 8.18], [0.12, 9.85, 2.92], [4.48, 5.98, 8.39], [1.1, 9.67, 10.72], [0.9, 3.91, 4.67], [10.07, 4.94, 9.4], [9.22, 10.64, 0.63], [3.46, 4.61, 5.69], [6.43, 1.05, 9.54], [7.61, 7.98, 1.95], [6.04, 8.81, 7.45], [8.94, 2.48, 9.91], [6.41, 5.88, 6.19], [4.01, 2.64, 10.46], [4.48, 5.34, 0.55], [6.04, 10.32, 4.77], [2.22, 1.66, 5.66], [1.35, 6.08, 7.65], [4.75, 0.84, 6.85], [0.46, 8.38, 8.44], [7.43, 7.75, 4.5], [9.42, 2.37, 2.19], [6.28, 2.71, 1.47], [6.65, 3.18, 6.55], [6.6, 7.05, 10.15], [2.35, 8.72, 2.2], [1.72, 6.94, 0.14], [4.71, 2.21, 4.24], [10.28, 0.96, 4.9], [8.17, 9.42, 9.25], [1.74, 7.29, 5.23], [6.75, 4.16, 9.23], [4.19, 3.33, 7.95], [0.8, 9.77, 6.09], [8.78, 4.82, 3.98], [10.17, 6.09, 5.75], [8.43, 6.39, 7.9]], "Sn": [[2.49, 2.26, 1.12], [2.98, 1.85, 7.51], [4.56, 0.66, 10.09], [9.7, 10.69, 6.55], [6.25, 1.53, 5.46], [0.62, 8.13, 1.36], [3.15, 7.8, 3.76], [6.64, 9.16, 3.24], [4.76, 4.37, 9.56], [10.55, 0.76, 1.84], [0.15, 3.15, 9.89], [2.86, 3.19, 4.44], [1.39, 10.71, 4.41], [10.1, 9.69, 9.63], [0.24, 7.78, 6.53], [8.09, 5.65, 9.72]], "Zn": [[5.88, 6.43, 4.45], [5.16, 7.8, 8.94], [7.85, 8.49, 0.15], [8.74, 6.86, 3.23], [0.83, 5.83, 4.01], [2.52, 5.57, 1.17], [3.91, 9.22, 1.26], [5.19, 4.44, 6.61], [5.31, 1.32, 2.62], [0.51, 6.56, 9.44], [4.91, 4.13, 2.03], [7.47, 7.76, 6.72], [2.31, 9.2, 9.16], [6.91, 10.32, 8.21], [6.25, 6.5, 1.31]]}}, "density": {"method": "The volume that VASP's r²SCAN+rVV10 gave after the learned potential's quench.", "known_error": "It was 4% from the measured density (root mean square) in 45 oxide glasses and dense films.", "g_per_cm3": 6.39}, "thermal_conductivity": {"method": "Calculated by the harmonic theory of Allen and Feldman, in r²SCAN+rVV10 without spin, by our plane-wave PAW DFT code. That relaxed the cell's atoms again at its volume, to 0.003 eV/Å, and found its force constants by perturbation theory, at 500 eV and Γ. They were interpolated to 4×4×4 wavevectors, with the long-ranged forces of the Born charges. A mode's diffusivity sums its couplings to the others by the heat flux, and we gave that sum's delta function a Gaussian's standard deviation of 1 meV, which is four spacings of the lower half of the modes. The modes have Bose–Einstein statistics, and the structure is frozen at every temperature. Anharmonicity, the long free paths of sound waves, any electrons' heat and a film's interfaces are left out.", "known_error": "It usually reads low, and it failed its check on films. For about 55 bulk oxide glasses at room temperature, it gave a median 0.8 of the measured value, and 0.65 to 1.1 for eight in ten. About a quarter of those were measured as diffusivities, which we multiplied by our own heat capacities. For 19 oxide and nitride films the median was 0.8 too, but that range was 0.5 to 1.6, and it predicted the changes between one laboratory's films no better than assuming none. In–Zn and In–Ga–Zn oxides read 0.45 to 0.75, and no oxide of Hf or Zr could be checked. Other temperatures are nearly unchecked, and the cold values can be much lower still, as Si₃N₄'s was at 100 K.", "at_300_k_w_per_m_k": 0.812, "along_x_y_and_z_at_300_k_w_per_m_k": [0.797, 0.81, 0.828], "by_temperature_w_per_m_k": {"100 K": 0.468, "150 K": 0.607, "200 K": 0.701, "250 K": 0.766, "300 K": 0.812, "400 K": 0.867, "500 K": 0.896, "600 K": 0.914}}, "dielectric_response": {"method": "Perturbation theory in r²SCAN+rVV10 by our DFT code, on a shifted 2×2×2 mesh, with the ions' part from the harmonic modes at Γ. One soft mode can dominate that part in a cell.", "known_error": "These weren't themselves checked against measurements. In 356 oxide cells both constants were a median 2% above those of a method in VASP, whose static constant erred by about 25% against measured oxides. That one was 1.6 to 1.8 times too high for five of nine films with much La or Zr, and only 0.4 to 0.6 of the four highest measured constants, those of Nb₂O₅, SrTa₂O₆, LaLuO₃ and a bismuth borate.", "electronic_dielectric_constant": 4.4, "static_dielectric_constant": 16.5, "mean_born_charges_e": {"In": 3.31, "O": -2.09, "Sn": 3.98, "Zn": 2.2}}, "run_times": ["r²SCAN+rVV10 relaxation, perturbation theory with a field and Allen–Feldman sums in our DFT code (98 atoms): 811 s on 16 vCPUs (AMD EPYC)."]}